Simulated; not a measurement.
{"formula": "Ba3CuIn2", "space_group": "C2/c", "property": "orbital make-up of the electronic states", "method": {"name": "r²SCAN, with Löwdin's projections of the states", "program": "our DFT code", "known_error": "In our tests on 61 crystals, our DFT code and VASP agreed within 0.05 eV on a centre and 1 point on a share nine times in ten, but another choice of orbitals often changes a share by 10 to 60% of itself, and typically moves a centre by 0.1 eV, or by 0.3 for an early metal's d and 0.7 for a metal's p."}, "notes": ["Our DFT code projects the states on free atoms' orbitals, made orthogonal by Löwdin's method, and our own script averages over energy, so counts and shares are approximate.", "A shell's centre is the mean energy of the middle 80% of its filled states, over all its element's atoms, and its marks are the means around their 10% and 90% points. Its count includes its share of the bonds, so a formally empty shell has one too.", "Energies are from the Fermi level, and states are counted down to −12 eV, or −17 for Ba 5p, In 5s and In 5p. A shell may have gaps between its marks, so its centre is a mean and needn't be a level. Weight in a distant band can pull a mark far out, and the centre too.", "Densities of states are of both spins, and are converged to about 5%, except beside narrow peaks and in dips. Those at the Fermi level are averaged over about 0.1 eV, so beside a steep edge they take in its tail.", "The rest of the states lies in shells that aren't named, such as most elements' outer s, or in no orbital, as between the atoms. Most metals' empty p shells aren't projected on, so their neighbours' counts and shares take in part of that weight.", "The empty d shell of Ba is projected on for the shares, and not for the counts.", "The d shell of Ba is wide enough to take in part of the neighbours' states, so its weight at the Fermi level can be too high.", "These states are calculated without spin–orbit coupling, which would split Ba 5p and In 5p."], "values": {"filled_shells": {"Ba 5p": {"electrons_per_atom": 6.0, "centre_eV": -14.35, "lower_mark_eV": -14.7, "upper_mark_eV": -14.1}, "Cu 3d": {"electrons_per_atom": 9.8, "centre_eV": -2.74, "lower_mark_eV": -2.8, "upper_mark_eV": -2.6}, "In 5s": {"electrons_per_atom": 1.5, "centre_eV": -5.3, "lower_mark_eV": -6.4, "upper_mark_eV": -2.3}, "In 5p": {"electrons_per_atom": 3.1, "centre_eV": -1.33, "lower_mark_eV": -5.1, "upper_mark_eV": -0.3}}, "states_at_the_fermi_level_per_eV_per_atom": 0.75, "mean_states_per_eV_per_atom_in_ranges_from_the_fermi_level": {"−1.5 to 0 eV": 0.72, "−0.3 to 0 eV": 0.62, "0 to 0.3 eV": 0.88, "0 to 1.5 eV": 0.95}, "shares_at_the_fermi_level_percent": {"Ba 5d": 51, "In 5p": 38, "Cu 3d": 2, "In 5s": 1, "the rest": 8}, "states_at_the_fermi_level_per_eV_per_atom_of_its_element": {"Ba 5d": 0.76, "Cu 3d": 0.086, "In 5s": 0.018, "In 5p": 0.86}}, "structure": {"cell": {"a": 11.201, "b": 11.572, "c": 7.345, "beta": 104.76}, "sites": [["Ba", "4e", 0, 0.0938, 0.25], ["Ba", "8f", 0.1594, 0.3915, 0.07], ["Cu", "4e", 0, 0.797, 0.25], ["In", "8f", 0.1622, 0.2996, 0.5912]], "relaxed_in": "r²SCAN", "starting_structure": "a calculated one from the Alexandria database"}, "ground_state": {"method": "r²SCAN", "program": "our DFT code", "energy_above_hull_meV_per_atom": 70, "magnetic_order": "none"}, "notes_on_the_results": {"notes": ["Within 1.5 eV of the Fermi level the density of states, per eV and atom and averaged over about 0.1 eV, is highest (1.28) at +1.25 eV. Within 1.5 eV of the Fermi level it is lowest (0.43) at the lower end of that range."]}, "run_times": {"this_property": ["Our DFT code, r²SCAN single point with density of states, 2 runs (12 atoms, 5×5×5 k-mesh, 810-point k-mesh for the density of states): 72 to 85 s each on 16 vCPUs (AMD EPYC).", "Of these, the runs added for the analysis of the shells (methods run: r²SCAN) used 19 vCPU-minutes.", "Of these, the runs added for the analysis of the Fermi level (methods run: r²SCAN) used 23 vCPU-minutes.", "A calculation may also rest on runs that weren't added for it."]}}